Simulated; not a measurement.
{"formula": "Cs4KBr5", "space_group": "I4/mmm", "property": "spin–orbit splittings at the band edges", "method": {"name": "r²SCAN with spin–orbit coupling", "program": "dft", "known_error": "In our tests on 11 semiconductors with no atom heavier than tellurium, r²SCAN's split-off energies were typically 5% under the measured ones (in Carrier and Wei, arXiv:cond-mat/0403409), while its gaps are usually too narrow, and its spin splittings have had only one test against measurement (Sakano et al., arXiv:1205.3005)."}, "notes": ["The bands, and so the gap, were made self-consistent with spin–orbit coupling, with no atom moved.", "The crystal has an inversion, which with time reversal keeps every level twofold, so no band's spins are split.", "The remaining notes are on the crystal's structure and ground state.", "The gap of a halide in r²SCAN+rVV10 is typically 25 to 35% too narrow, by our tests."], "structure": {"cell": {"a": 5.04, "c": 35.423}, "sites": [["Cs", "4e", 0, 0, 0.1976], ["Cs", "4e", 0, 0, 0.4014], ["K", "2a", 0, 0, 0], ["Br", "2b", 0, 0, 0.5], ["Br", "4e", 0, 0, 0.0939], ["Br", "4e", 0, 0, 0.2994]], "relaxed_in": "r²SCAN+rVV10", "starting_structure": "a calculated one from the Alexandria database"}, "values": {"r²SCAN_gap_without_the_coupling_eV": 4.9, "r²SCAN_gap_with_the_coupling_eV": 4.76, "valence_top_at": "Γ", "conduction_bottom_at": "Γ", "valence_spin_splitting_meV": 0, "valence_spin_splitting_coefficient_α_eV_Å": 0, "conduction_spin_splitting_meV": 0, "conduction_spin_splitting_coefficient_α_eV_Å": 0}, "ground_state": {"method": "r²SCAN+rVV10", "program": "dft", "energy_above_hull_meV_per_atom": 51, "magnetic_order": "none"}, "notes_on_the_results": {"notes": ["Without the coupling, neither edge is a threefold level that lies clear of the other bands, so no split-off energy is given."]}, "run_times": {"this_property": ["r²SCAN single point, 2 runs (10 atoms): 9 s (25 k-points) and 14 s (128 k-points) on 4 vCPUs (Intel Xeon).", "r²SCAN single point with band energies, 2 runs (10 atoms, 25 k-points): 13 s (bands at 8 k-points) and 15 s (bands at 29 k-points) on 4 vCPUs (Intel Xeon).", "r²SCAN+SOC single point with band energies (10 atoms, 25 k-points, with a search for the band edges over many further k-points): 16 s on 16 vCPUs (Intel Xeon).", "Together these used 7.7 vCPU-minutes."]}}